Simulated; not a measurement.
{"formula": "HgF2", "space_group": "Fm-3m", "property": "relaxed structure and ground state", "method": {"name": "r²SCANh", "program": "dft", "in_general": "The crystal is relaxed with density functional theory in a plane-wave PAW code, using r²SCANh, a hybrid of r²SCAN with a tenth of exact exchange, with spin. DFT starts from a learned potential's guess (PET-MAD or PET-OMat) where that lies near the starting structure, and from the starting structure too where the guess goes far. A few collinear magnetic orders are tried wherever a moment survives, and the relaxation keeps the starting symmetry unless such an order lowers it. All this is at 0 K, for perfectly ordered crystals, without zero-point energy, spin–orbit coupling, a Hubbard U or long-range dispersion forces. Here r²SCAN relaxes each crystal first and searches its magnetic orders. r²SCANh then relaxes it again on a coarser k-mesh, and its energy is corrected to the usual mesh by the change that r²SCAN shows between the two. That leaves an error of about 2 meV per atom in an insulator, and up to 20 in a metal. Where both functionals give a crystal no moments and a gap of over 0.15 eV, and r²SCAN shows that the coarser mesh displaces its structure, that is corrected in the same way."}, "values": {"volume_Å3_per_atom": 14.09, "density_g_per_cm3": 9.37, "formation_energy_eV_per_atom": -1.635, "band_gap_eV": 2.49, "least_direct_gap_eV": 2.49, "magnetic_order": "none"}, "structure": {"cell": {"a": 5.53}, "sites": [["Hg", "4a", 0, 0, 0], ["F", "8c", 0.25, 0.25, 0.25]], "relaxed_in": "r²SCANh", "starting_structure": "a measured one from the Crystallography Open Database", "before_relaxation": {"space_group": "Fm-3m", "cell": {"a": 5.54}, "sites": [["Hg", "4a", 0, 0, 0], ["F", "8c", 0.25, 0.25, 0.25]]}}, "measured": ["Measured at an unlisted temperature: a = 5.540 Å (Ebert and Woitinek, Zeitschrift für anorganische und allgemeine Chemie, 1933; COD 1010580). Cells that old were often given in kX units, and so may be 0.2% too short. The relaxed volume is 0.5% smaller."], "notes_on_the_results": {"notes": ["Relaxed HgF₂: space group Fm-3m, 3 atoms in the primitive cell, 14.09 Å³ per atom, 9.37 g/cm³", "Neighbours: Hg has 8 F at 2.39 Å [HgF₈ cube]. F has 4 Hg at 2.39 Å. The shortest Hg–Hg distance is 3.91 Å.", "Formation energy: −1.635 eV per atom, from bcc Hg (space group Im-3m; r²SCANh puts this form 12 meV per atom lower than α-Hg) and F₂ molecules.", "Magnetism: no moments.", "r²SCAN had relaxed the crystal to 14.23 Å³ per atom.", "Band gap (r²SCANh): 2.49 eV, direct, at Γ. On this structure r²SCAN's gap is 1.50 eV, and direct."]}, "run_times": {"this_calculation": ["r²SCAN single point, 3 runs (3 atoms): from 1 s (5×5×5 k-mesh) to 4 s (1,024 k-points) on 4 vCPUs, summing to 7 s.", "r²SCAN relaxation, 2 runs (3 atoms): 3 s (1,024 k-points, 2 steps) and 4 s (6×6×6 k-mesh, 4 steps) on 4 vCPUs.", "r²SCANh relaxation (3 atoms, 5×5×5 k-mesh, 4 steps): 18 s on 16 vCPUs (Intel Xeon).", "r²SCAN single point with band energies, 2 runs (3 atoms, 6×6×6 k-mesh): 1 s (bands at 2 k-points) and 2 s (bands at 68 k-points) on 4 vCPUs.", "r²SCANh single point with band energies (3 atoms, 7×7×7 k-mesh, bands at 3 k-points): 13 s on 16 vCPUs (AMD EPYC).", "Together these used 9.4 vCPU-minutes."]}}